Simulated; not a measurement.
{"formula": "Ca2IrSi3", "space_group": "Fmmm", "property": "electric field gradients and quadrupole couplings", "method": {"name": "r²SCAN", "program": "dft", "known_error": "These runs use's own PAW data, which differ from the ground state's."}, "notes": ["The gradients are for atoms at rest. Vzz is the tensor's principal value of largest size. A coupling is the size of eQVzz/h, for the isotope's tabulated quadrupole moment Q (Stone, IAEA, INDC(NDS)-0833, 2021). A site's number counts its element's sites in the structure's order.", "Spin–orbit coupling is left out, which can move the gradients at and beside Ir. In our tests it moved some heavy elements' by next to nothing, and Bi's in Bi₂Se₃ by over half."], "caution": "Some of these results are doubtful; see the notes after them.", "values": {"sites": {"Ca1": {"Vzz_1e21_V_per_m2": 2.05, "asymmetry": 0.39, "isotope": "43Ca", "quadrupole_coupling_size_MHz": 2.02, "highest_NQR_line_MHz": 0.426}, "Ca2": {"Vzz_1e21_V_per_m2": 1.78, "asymmetry": 0.05, "isotope": "43Ca", "quadrupole_coupling_size_MHz": 1.76, "highest_NQR_line_MHz": 0.377}, "Ir": {"Vzz_1e21_V_per_m2": 37.5, "asymmetry": 0.01, "Vzz_axis": "along b", "isotope": "191Ir", "quadrupole_coupling_size_MHz": 740, "highest_NQR_line_MHz": 370}, "Si1": {"Vzz_1e21_V_per_m2": -3.42, "asymmetry": 0.42}, "Si2": {"Vzz_1e21_V_per_m2": -3.01, "asymmetry": 0.15}}}, "structure": {"cell": {"a": 8.12, "b": 8.768, "c": 14.058}, "sites": [["Ca", "8f", 0.25, 0.25, 0.25], ["Ca", "8h", 0, 0.2424, 0], ["Ir", "8i", 0, 0, 0.1662], ["Si", "8i", 0, 0, 0.3299], ["Si", "16n", 0.2467, 0, 0.0848]], "relaxed_in": "r²SCAN", "starting_structure": "a calculated one from the Alexandria database"}, "ground_state": {"method": "r²SCAN", "program": "dft", "energy_above_hull_meV_per_atom": 76, "magnetic_order": "none"}, "notes_on_the_results": {"notes": ["By Löwdin's projections in the DFT code, Ir's d orbitals hold 8.25 electrons, and dxy + dx²−y² − (dxz + dyz)/2 − dz² is −0.16, with z along the axis of Vzz. These counts move charge from anions to cations, so they compare only between sites with like neighbours, and to about 0.03 electron. A positive imbalance makes Vzz more positive, but uneven p orbitals, which aren't counted, often outweigh it.", "The gradient at Ir is less sure than the known error says.", "At Ca1, Ca2, Si1 and Si2, a coarser mesh of k-points may change the gradient by up to a quarter, or by 0.04 × 10²¹ V/m² where it is small."]}, "run_times": {"this_property": ["r²SCAN single point with electric field gradients (12 atoms, 864 k-points): 1.9 min on 4 vCPUs (Intel Xeon).", "r²SCAN single point with electric field gradients on a coarser k-mesh as a check (12 atoms, 360 k-points): 63 s on 4 vCPUs (Intel Xeon).", "r²SCAN single point (12 atoms, 360 k-points): 12 s on 16 vCPUs (AMD EPYC).", "Together these used 15 vCPU-minutes."]}}